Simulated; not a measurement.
{"formula": "BaSr3Bi2O", "space_group": "I4mm", "property": "Seebeck coefficient against doping and temperature", "of": {"carriers": "electrons"}, "method": {"name": "Boltzmann equation at a constant relaxation time, on HSE06's bands with spin–orbit coupling, as our own script fitted them to its levels and r²SCAN's", "program": "The DFT code and BoltzTraP2 26.3.1", "known_error": "In our tests on 16 doped crystals with gaps under 1 eV in r²SCAN, it missed 66 measured coefficients by 20 μV/K in the median, and nine in ten by under 70. Our checks add no k-points between the lines that a note describes, so a value can occasionally be off by several times what they show, above all where many bands cross near an edge, as in a supercell."}, "notes": ["Each mass is that of one parabolic band with as many electrons and the same conductivity or Seebeck coefficient. Those are of the electrons alone, and count the undoped crystal's own among them.", "The values without an axis are for grains of all orientations side by side.", "While one sign of carrier conducts, the coefficient depends on how the relaxation time changes with energy, and not on its length. The second set of values has scattering in proportion to the density of states, which in doped crystals missed measurements by more, nearly always falling short, and sometimes had the wrong sign.", "Doping only moves the Fermi level in the static crystal's bands, which is crude at 10²¹ per cm³. Phonon drag and polarons are left out, and whether the crystal can be so doped or so heated isn't calculated.", "The remaining notes are on the crystal's structure and ground state.", "The ground state's two gaps alone don't show whether spin–orbit coupling has inverted the bands.", "Without spin–orbit coupling, the gap in r²SCAN+rVV10 of a compound of Pb, Bi or Po can be far wider than the real one, as it is in PbTe and Bi₂Te₃.", "With spin–orbit coupling a gap in r²SCAN+rVV10 is usually too narrow, unless the bands are inverted, so it needn't be nearer the real one than the gap without."], "caution": "Some of these results are doubtful; see the notes after them.", "structure": {"cell": {"a": 5.041, "c": 17.966}, "sites": [["Ba", "2a", 0, 0, 0], ["Sr", "2a", 0, 0, 0.3346], ["Sr", "4b", 0, 0.5, 0.1768], ["Bi", "2a", 0, 0, 0.5391], ["Bi", "2a", 0, 0, 0.8094], ["O", "2a", 0, 0, 0.1913]], "relaxed_in": "r²SCAN+rVV10", "starting_structure": "a calculated one, made by putting other elements into a structure from the Materials Project or the Crystallography Open Database and relaxing it with the learned potential PET-OMat"}, "values": {"net_doping_per_cm3": [1e+18, 1e+19, 1e+20, 1e+21], "seebeck_coefficient_microvolt_per_K": {"300 K": [-317, -140, -43, null], "600 K": [-413, -224, -86, null], "900 K": [-347, -283, -126, null]}, "seebeck_coefficient_with_scattering_by_density_of_states_microvolt_per_K": {"300 K": [-264, -93, -5, null], "600 K": [-350, -161, -24, null], "900 K": [-330, -210, -51, null]}, "seebeck_coefficient_by_axis_microvolt_per_K": {"a": {"300 K": [-316, -139, -43, null], "600 K": [-413, -224, -88, null], "900 K": [-340, -284, -129, null]}, "c": {"300 K": [-326, -148, -37, null], "600 K": [-417, -225, -61, null], "900 K": [-432, -270, -94, null]}}, "conductivity_over_relaxation_time_1e18_per_ohm_m_s": {"300 K": [0.13, 1.2, 8.5, null], "600 K": [0.11, 1.1, 8.0, null], "900 K": [0.12, 0.93, 7.3, null]}, "conductivity_over_relaxation_time_by_axis_1e18_per_ohm_m_s": {"a": {"300 K": [0.19, 1.7, 12, null], "600 K": [0.16, 1.5, 11, null], "900 K": [0.17, 1.3, 10, null]}, "c": {"300 K": [0.029, 0.28, 2.1, null], "600 K": [0.026, 0.25, 1.8, null], "900 K": [0.025, 0.21, 1.5, null]}}, "undoped_seebeck_coefficient_microvolt_per_K": {"300 K": 73, "600 K": 33, "900 K": 13}, "undoped_seebeck_coefficient_with_scattering_by_density_of_states_microvolt_per_K": {"300 K": -368, "600 K": -187, "900 K": -120}, "undoped_seebeck_coefficient_by_axis_microvolt_per_K": {"a": {"300 K": 118, "600 K": 60, "900 K": 30}, "c": {"300 K": -1030, "600 K": -611, "900 K": -372}}, "undoped_conductivity_over_relaxation_time_1e18_per_ohm_m_s": {"300 K": 2.7e-06, "600 K": 0.0049, "900 K": 0.074}, "undoped_conductivity_over_relaxation_time_by_axis_1e18_per_ohm_m_s": {"a": {"300 K": 3.9e-06, "600 K": 0.0071, "900 K": 0.11}, "c": {"300 K": 3.1e-07, "600 K": 0.0006, "900 K": 0.0096}}, "undoped_carriers_of_each_sign_per_cm3": {"300 K": 9500000000000.0, "600 K": 2.1e+16, "900 K": 3.9e+17}, "fermi_level_above_the_conduction_band_bottom_eV": {"300 K": [-0.03, 0.05, 0.24, null], "600 K": [-0.12, 0.01, 0.22, null], "900 K": [-0.23, -0.05, 0.19, null]}, "conductivity_mass_in_electron_masses": {"300 K": [0.21, 0.23, 0.33, null], "600 K": [0.25, 0.26, 0.35, null], "900 K": [0.29, 0.3, 0.39, null]}, "seebeck_mass_in_electron_masses": {"300 K": [0.25, 0.26, 0.31, null], "600 K": [0.27, 0.27, 0.32, null], "900 K": [0.3, 0.3, 0.35, null]}, "highest_power_factor_over_relaxation_time_1e10_W_per_m_K2_s": {"300 K": 2.5, "600 K": 6.4, "900 K": 13}, "doping_at_that_power_factor_per_cm3": {"300 K": 1e+19, "600 K": 3e+19, "900 K": 5e+20}, "seebeck_coefficient_at_that_power_factor_microvolt_per_K": {"300 K": -143, "600 K": -139, "900 K": -71}, "with_a_coefficient_of_at_least_100_microvolt_per_K": {"highest_power_factor_over_relaxation_time_1e10_W_per_m_K2_s": {"900 K": 12}, "doping_at_that_power_factor_per_cm3": {"900 K": 9e+19}, "seebeck_coefficient_at_that_power_factor_microvolt_per_K": {"900 K": -130}}, "gap_of_these_bands_eV": 0.68}, "ground_state": {"method": "r²SCAN+rVV10", "program": "dft", "energy_above_hull_meV_per_atom": 0, "magnetic_order": "none"}, "notes_on_the_results": {"notes": ["The bands are r²SCAN's, corrected by a fit to HSE06's own levels at 44 k-points. Near the edges the fit misses a point that is left out of it by about 5 meV, on average.", "The bands have a gap of 0.68 eV, against a gap of 0.54 eV in r²SCAN with spin–orbit coupling. HSE06 was made self-consistent on a thin k-mesh, which can widen a narrow gap by about 0.05 eV.", "Within 0.3 eV of their bottom, the conduction bands have minima at the zone-boundary point k = (0, 0, 1) (one valley). Here k is in the reciprocal axes of the conventional cell. Valleys with a barrier of under 15 meV between them count as one. Where two bands cross, the interpolation can make the crossing look like a valley.", "The sums count the calculated bands' states within 1.2 eV of the band edges, with BoltzTraP2's limit on the Fermi function's argument (fd._FD_XMAX) set to 60. For the second set, our script finds the mean squared velocity at each energy in bins of 0.005 meV, on up to eight randomly shifted k-meshes.", "BoltzTraP2 interpolated the bands from 205 k-points that symmetry leaves distinct, and misses further points near the edges by about 1 meV. The crystal's lattice planes lie up to 9.0 Å apart, so each k-point near a band edge was put on a line of 12 across the zone, at right angles to those planes. As a check, the sums were repeated with lines of half as many, and with a Fourier series that is smoother from one line to the next, each time with other random shifts. That changes the given tables of Seebeck coefficients and conductivities by 2% or less, with a coefficient's size taken as at least 86 μV/K and at most 500.", "The undoped crystal's own electrons and holes change the coefficient by 10 μV/K or more up to 10¹⁸ per cm³ at 900 K, and the second set's often at heavier doping and lower temperature too. Those values hang on the gap, and on giving electrons and holes the same relaxation time.", "The undoped values hang on the gap, and the coefficient above all on the assumption that electrons and holes have the same relaxation time. At 300, 600 and 900 K the two sets disagree even in its sign, so the bands alone don't settle it. At 300 and 600 K they hold only for a perfect crystal, since a real one's defects can outnumber so few carriers.", "A null Seebeck coefficient at one doping is where the Fermi level would lie over 0.5 eV beyond the gap, which wasn't calculated.", "The highest power factor is sought among the dopings of 10¹⁷ to 10²¹ per cm³ that give the coefficient the carriers' own sign, and leave the Fermi level within 0.5 eV of the gap. At 900 K it is still rising at one of those limits. At 900 K its coefficient is under 100 μV/K in size, so the carriers' own conduction of heat would leave a poor thermoelectric."]}, "run_times": {"this_property": ["r²SCAN single point, 2 runs (7 atoms): 8 s (75 k-points) and 13 s (243 k-points) on 4 vCPUs (AMD EPYC).", "r²SCAN single point with band energies, 4 runs (7 atoms, 75 k-points): from 9 s (bands at 11 k-points) to 20 s (bands at 50 k-points) on 4 vCPUs (AMD EPYC), summing to 47 s.", "r²SCAN+SOC single point with band energies, 4 runs (7 atoms, 75 k-points): from 12 s (bands at 23 k-points) to 17 s (bands at 30 k-points) on 16 vCPUs (AMD EPYC), summing to 59 s.", "r²SCAN+SOC single point with band energies, 2 runs (7 atoms, 75 k-points): 23 s (bands at 6 k-points) and 25 s (bands at 7 k-points) on 4 vCPUs (AMD EPYC).", "Gaussian-process model of a hybrid's correction to the bands, 3 runs: 1 to 2 s each on 4 vCPUs (AMD EPYC), summing to 4 s.", "HSE06+SOC single point with band energies, 2 runs (7 atoms, 25 k-points, light settings): 2.0 min (bands at 17 k-points) and 2.3 min (bands at 21 k-points) on 16 vCPUs (AMD EPYC).", "r²SCAN+SOC single point with band energies (7 atoms, 75 k-points, bands at 97 k-points): 91 s on 16 vCPUs (Intel Xeon).", "BoltzTraP2, band interpolation and Boltzmann transport, 3 runs (7 atoms, 16 bands): from 27 s (205 irreducible k-points) to 49 s (166 irreducible k-points) on 4 vCPUs (AMD EPYC), summing to 1.9 min.", "BoltzTraP2, band interpolation and search for valleys (7 atoms, 16 bands, 114 irreducible k-points): 7 s on 4 vCPUs (AMD EPYC).", "Together these used 2.1 vCPU-hours."]}}